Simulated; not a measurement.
{"formula": "La2CoHfO6", "space_group": "P2_1/c", "property": "magnetic ground state among collinear orders", "method": {"name": "r²SCAN+U (U = 2.3 eV on Co)", "program": "dft", "known_error": "On oxides and halides with a U in our tests, it told rightly whether a magnet has a net moment or is an antiferromagnet in 158 of 184, missed measured ordered moments by 0.3 μB on average, and gave an order to 10 of 11 that really have none. Its competing phases and elements may have used any of our builds. Put on one zero, their energies agreed within 0.13 meV per atom in nine of ten, but about one magnetic run in fifty ended in another state."}, "notes": ["The moments are spins alone, and a site's is that within a sphere whose radius is about 0.4 of its atom's shortest bond.", "A label such as O1 counts that element's sites, in the structure's order.", "The values with spin–orbit coupling rest on a further run, with no atom moved and the spins started along c. All the others leave it out.", "In our tests on oxides, the gap in r²SCAN with a U missed measured ones by 0.5 eV on average, and was about as often too wide as too narrow."], "caution": "Some of these results are doubtful; see the notes after them.", "structure": {"cell": {"a": 5.658, "b": 5.8, "c": 9.842, "beta": 124.79}, "sites": [["La", "4e", 0.2364, 0.0479, 0.7486], ["Co", "2a", 0, 0, 0], ["Hf", "2d", 0.5, 0, 0.5], ["O", "4e", 0.1566, 0.2007, 0.4506], ["O", "4e", 0.2464, 0.7085, 0.4456], ["O", "4e", 0.3518, 0.0332, 0.2535]], "relaxed_in": "r²SCAN+U (U = 2.3 eV on Co)", "starting_structure": "a calculated one from the Alexandria database"}, "values": {"magnetic_order": "antiferromagnetic", "kind_of_order_is_decided_in_this_method": true, "net_moment_μB_per_formula_unit": 0.0, "site_moments_μB": {"Co": [2.63, -2.63], "O1": [0.03, -0.03], "O2": [0.03, -0.03]}, "with_spin_orbit": {"sizes_of_spin_moments_μB": {"Co": 2.63}}, "without_it_on_the_same_k_points": {"sizes_of_spin_moments_μB": {"Co": 2.63}}, "list_of_orders": [{"order": "the ground state's order (spins opposed in all of the Co–Co pairs at 5.66 Å, all at 5.71 Å, none at 5.73 Å and none at 5.80 Å)", "energy_meV_per_magnetic_atom": -2.3}, {"order": "spins opposed in all of the Co–Co pairs at 5.66 Å, none at 5.71 Å, all at 5.73 Å and none at 5.80 Å", "energy_meV_per_magnetic_atom": -2.0}, {"order": "spins opposed in all of the Co–Co pairs at 5.66 Å, half at 5.71 Å, half at 5.73 Å and none at 5.80 Å", "energy_meV_per_magnetic_atom": -1.5}, {"order": "spins opposed in none of the Co–Co pairs at 5.66 Å, half at 5.71 Å, half at 5.73 Å and all at 5.80 Å", "energy_meV_per_magnetic_atom": -1.2}, {"order": "parallel spins", "energy_meV_per_magnetic_atom": 0}]}, "ground_state": {"method": "r²SCAN+U", "program": "dft", "energy_above_hull_meV_per_atom": 2}, "notes_on_the_results": {"notes": ["By their coarse meshes of k-points, the list's energies can be several meV off.", "Spins are opposed in all of the Co–Co pairs at 5.66 Å and in all at 5.71 Å. The spins form alternating (1 0 −2) layers, 4.6 Å apart.", "This is the lowest state found from nine collinear starts. The list's distances and energies, per Co, are from rougher runs with fewer k-points, on the structure relaxed from parallel spins. With the full k-points, and relaxed only where that promised a gain, this state lies 2.3 meV per Co below parallel spins. Relaxing this order promised next to no gain, so its structure is the one to which the parallel start relaxed. The list leaves out further states, from −0.6 up.", "The electrons with a U may settle in several states, and this is the lowest that a search found in this cell."]}}